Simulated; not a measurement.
{"formula": "Zn2Co3O8", "space_group": "P-1", "property": "Bader charges", "method": {"name": "r²SCAN+U (U = 2.3 eV on Co), with Bader's analysis of the density", "program": "our DFT code", "known_error": "In our tests on over 100 crystals, our DFT code's and VASP's mean charges of an element differed by 0.01 e in the median, and by about 0.3 e at most, in perchlorates, where our DFT code's match a calculation with all the electrons."}, "notes": ["Sites are numbered by element in the order of the structure's list, and are given only where an element's atoms differ by 0.05 e or more.", "A Bader charge is not an oxidation state: in a salt it's usually smaller, and in an alloy it also counts how the atoms share the space.", "Our own script averages the atoms' charges, and gives any maximum of the density on a bond between two like atoms of a non-metal or metalloid to those atoms.", "The remaining notes are on the crystal's structure and ground state.", "In our tests on oxides, the gap in r²SCAN with a U missed measured ones by 0.5 eV on average, and was about as often too wide as too narrow.", "r²SCAN+U can choose the wrong magnetic order, or give one to a crystal that really has none.", "With a U, an order of the d orbitals can distort a crystal far more than it really does."], "structure": {"cell": {"a": 4.837, "b": 5.535, "c": 5.595, "alpha": 60.89, "beta": 89.37, "gamma": 78}, "sites": [["Zn", "2i", 0.1163, 0.5798, 0.705], ["Co", "1a", 0, 0, 0], ["Co", "2i", 0.4946, 0.999, 0.2539], ["O", "2i", 0.1271, 0.2226, 0.6646], ["O", "2i", 0.1298, 0.2249, 0.1171], ["O", "2i", 0.3814, 0.797, 0.0938], ["O", "2i", 0.4095, 0.7898, 0.5938]], "relaxed_in": "r²SCAN+U (U = 2.3 eV on Co)", "starting_structure": "a calculated one from the Materials Project"}, "values": {"mean_charges_e": {"Zn": 1.42, "Co": 1.68, "O": -0.98}, "charges_of_unlike_sites_e": {"O1": -1.04, "O2": -1.02, "O3": -0.93, "O4": -0.95}, "mean_basin_volumes_Å3": {"Zn": 9.6, "Co": 6.6, "O": 11.0}}, "ground_state": {"method": "r²SCAN+U", "program": "our DFT code", "energy_above_hull_meV_per_atom": 148, "magnetic_order": "antiferromagnetic"}, "notes_on_the_results": {"notes": ["The remaining notes are on the crystal's structure and ground state.", "The crystal's relaxation began in space group C2/m with 13 atoms in the primitive cell, and didn't keep that symmetry.", "Another structure of this formula, one from the Materials Project in space group P6_3mc, lies 35 meV per atom below the crystal."]}, "run_times": {"this_property": ["Our DFT code, r²SCAN+U single point with Bader charges (26 atoms, 168 k-points, spin-polarised): 97 s on 16 vCPUs (AMD EPYC)."]}}